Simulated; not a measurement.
{"formula": "Ta3SI7", "space_group": "P3m1", "property": "orbital make-up of the electronic states", "method": {"name": "r²SCAN+rVV10, with Löwdin's projections of the states", "program": "our DFT code", "known_error": "In our tests on 61 crystals, our DFT code and VASP agreed within 0.05 eV on a centre and 1 point on a share nine times in ten, but another choice of orbitals often changes a share by 10 to 60% of itself, and typically moves a centre by 0.1 eV, or by 0.3 for an early metal's d and 0.7 for a metal's p."}, "notes": ["Our DFT code projects the states on free atoms' orbitals, made orthogonal by Löwdin's method, and our own script averages over energy, so counts and shares are approximate.", "A shell's centre is the mean energy of the middle 80% of its filled states, over all its element's atoms, and its marks are the means around their 10% and 90% points. Its count includes its share of the bonds, so a formally empty shell has one too.", "Energies are from the valence-band top, and states are counted down to −17 eV. A shell may have gaps between its marks, so its centre is a mean and needn't be a level. Weight in a distant band can pull a mark far out, and the centre too.", "The shares of the highest filled and the lowest empty state are means over any states that are degenerate with them. Those within 0.3 eV can differ, since a flatter band nearby can outweigh that state.", "The rest of the states lies in shells that aren't named, such as most elements' outer s, or in no orbital, as between the atoms. Most metals' empty p shells aren't projected on, so their neighbours' counts and shares take in part of that weight.", "These states are calculated without spin–orbit coupling, which would split I 5p and Ta 5d."], "caution": "The crystal's structure or ground state is in some doubt; see the notes after the results.", "structure": {"cell": {"a": 7.567, "c": 6.769}, "sites": [["Ta", "3d", 0.1283, 0.8717, 0], ["S", "1a", 0, 0, 0.2545], ["I", "1b", "1/3", "2/3", 0.7878], ["I", "3d", 0.5022, 0.4978, 0.2289], ["I", "3d", 0.8312, 0.1688, 0.7255]], "relaxed_in": "r²SCAN+rVV10", "starting_structure": "a calculated one, made by putting other elements into a structure from the Materials Project or the Crystallography Open Database and relaxing it with the learned potential PET-OMat"}, "values": {"filled_shells": {"Ta 5d": {"electrons_per_atom": 4.0, "centre_eV": -2.34, "lower_mark_eV": null, "upper_mark_eV": -0.1}, "S 3p": {"electrons_per_atom": 4.4, "centre_eV": -3.57, "lower_mark_eV": -5.2, "upper_mark_eV": -1.6}, "I 5p": {"electrons_per_atom": 5.1, "centre_eV": -3.11, "lower_mark_eV": -5.1, "upper_mark_eV": -1.3}}, "shares_within_0.3_eV_of_the_valence_band_top_percent": {"Ta 5d": 79, "I 5p": 14, "S 3p": 4, "the rest": 3}, "shares_within_0.3_eV_of_the_conduction_band_bottom_percent": {"Ta 5d": 69, "I 5p": 25, "S 3p": 1, "the rest": 5}, "shares_of_the_highest_filled_state_percent": {"Ta 5d": 71, "I 5p": 22, "S 3p": 2, "the rest": 5}, "shares_of_the_lowest_empty_state_percent": {"Ta 5d": 72, "I 5p": 20, "S 3p": 1, "the rest": 6}}, "ground_state": {"method": "r²SCAN+rVV10", "program": "our DFT code", "energy_above_hull_meV_per_atom": 0, "magnetic_order": "none"}, "notes_on_the_results": {"notes": ["Part of Ta 5d lies far down, among the s bands, which pull its lower mark down to −7.3 eV, so that isn't given as a value.", "The remaining notes are on the crystal's structure and ground state.", "At its size, the gap in r²SCAN+rVV10 is typically 20 to 40% too narrow, by our tests, and can be under half the real one."]}, "run_times": {"this_property": ["Our DFT code, r²SCAN+rVV10 single point with density of states (11 atoms, 5×5×5 k-mesh, 648-point k-mesh for the density of states): 80 s on 16 vCPUs (Intel Xeon)."]}}